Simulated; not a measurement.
{"what": "The passage of one Cu atom through monolayer 1H-NbS₂ with no defect.", "series": ["Metals through monolayer 1H-NbS₂ with no defect (the metal changes)", "Cu through openings in monolayer 1H-NbS₂ (the opening changes)", "Cu through sheets with no defect (the sheet changes)"], "method": "Plane-wave PAW DFT in our DFT code, with a smooth cutoff about 450 eV, Gaussian smearing of 0.1 eV, a dipole correction and a search for lower electronic states at each minimum and top. Structures, and every value that names no other method, are from rev-vdW-DF2 on a shifted 2×2 k-mesh, at its own lattice constant. The values of r²SCAN+rVV10, RPBE are single points at those structures, and not their own minima or saddles. RPBE has no dispersion. In our tests r²SCAN+rVV10 made cells of this sheet magnetic with no guest, which is probably false and makes that method's values noisy. Each value under energies includes the change that rev-vdW-DF2 gave on a shifted 4×4 k-mesh. The periodic cell is neutral, with one guest, and the sheet free-standing, with no substrate, metal film or field. Energies are static, with no zero-point or thermal terms, and with collinear spin and no spin–orbit coupling.", "search": "The learned potential PET-MAD-S 1.6 proposed the structures: it dropped the atom on up to ten spots of each face (or of one, where they're alike) and put it at 16 random places in the sheet, all within 2.5 Å of the cell's middle, and relaxed 15 ways through, of which 2 had their minima relaxed in DFT. The minima and tops given here were then relaxed in rev-vdW-DF2, with every atom free and the cell fixed, the tops by a climbing elastic band. The atom was also dropped on any of the usual sites that those lacked in rev-vdW-DF2 itself. The path is the lowest over all those hops, which may be joined through copies by symmetry. Hops that looked far lower than the highest weren't climbed. No path was tried on which the atom stays behind in place of one of the sheet's, so a lower route may exist.", "lab_check": "The barriers are unchecked, as we found no measured one for a metal's passage through a known opening. Against related measurements, mostly on supported sheets or bulk crystals, r²SCAN+rVV10 missed two of our marks. Taking a top under the free atom's energy plus 0.3 eV as passable, it gave 4 of 5 reported outcomes (3 of them inferred with DFT's help), but not the only one that was blocked, Au at bilayer silica. For K on graphene it gave a binding 46% (0.46 eV) stronger, and a height just over 7% lower, than those on graphite, against marks of 25% and 7%. It met our marks on 6 bond lengths in graphene's holes (1.2% off on average; 4 are EXAFS fits of N-doped carbon powders) and on adatoms' sites and magnetism (5 of 6 right, but not Co's site).", "known_errors": "The search can miss a lower path or minimum. A second one, with other random starts and twice the effort, moved 5 of 58 random cases' barriers by over 0.1 eV: one down by 0.4 eV (53%), and four up by 8 to 14%. Another learned potential led DFT to a barrier over 0.1 eV lower in 2 of 27 (by 4 to 5%), and to such a deeper minimum in 1 of 28 (by 7% of its binding). Cells about twice as large moved 10 barriers by 0.05 eV on average (1.5% of their mean, but 45% of the smallest), and their binding energies by up to 7%, though the cases that depend most on the k-mesh weren't among them. In 4 cases VASP, on the same structures, differed by up to 0.02 eV in the barrier (at most 8%) and up to 0.13 eV in the binding energy (29% of that one).", "definitions": "A minimum counts if the guest has pulled none of the sheet's atoms from its place, or else only where no other was found. A landing is the lowest such one that an atom dropped from that side relaxed into, which can lie within the sheet, or at which the proposed paths stopped at over 2.1 Å from the middle on that side, if the way from there has the same top. A barrier is the path's top over that landing, so it leaves out the energy to get away again afterwards. The binding energy is the free atom's and the empty sheet's, less that of the deepest minimum that counts, which needn't lie on the path. A height is over the sheet's middle plane, as that lies about the atom. The solid metal is fcc Cu.", "empty_sheet": {"cell": "Nb16S32", "unstrained_lattice_constant_A": 3.332, "faces_are_alike": true, "widest_straight_channel_radius_to_the_nuclei_A": 1.91, "cell_moment_muB": {"rev-vdW-DF2": 0.0, "r²SCAN+rVV10": 0.0, "RPBE": 0.03}, "work_function_of_the_upper_face_eV": 6.26}, "free_atom_moment_muB": {"rev-vdW-DF2": 1.0, "r²SCAN+rVV10": 1.0, "RPBE": 1.0}, "energies": {"barrier_from_above_eV": {"rev-vdW-DF2": 2.95, "r²SCAN+rVV10": 3.12, "RPBE": 3.03}, "binding_energy_eV": {"rev-vdW-DF2": 3.3, "r²SCAN+rVV10": 3.45, "RPBE": 2.67}, "top_over_the_free_atom_eV": {"rev-vdW-DF2": -0.35, "r²SCAN+rVV10": -0.33, "RPBE": 0.36}, "deepest_minimum_over_the_solid_metal_eV": {"rev-vdW-DF2": 0.3}, "top_over_the_solid_metal_eV": {"rev-vdW-DF2": 3.25}}, "agreement": {"barrier_from_above": "The 3 functionals span 0.17 eV (6% of rev-vdW-DF2's value), and agree on the sign.", "binding_energy": "The 3 functionals span 0.78 eV (24% of rev-vdW-DF2's value), and agree on the sign.", "top_over_the_free_atom": "The 3 functionals span 0.71 eV (203% of rev-vdW-DF2's value), and differ in sign."}, "rates": {"about": "log₁₀ of the passages a second of an atom at the upper landing, by Arrhenius's law with an assumed, and not calculated, attempt frequency of 10¹³ per second. It leaves out getting away on the far side, and the atom's leaving by easier ways.", "at_100_C": {"rev-vdW-DF2": -26.8, "r²SCAN+rVV10": -29.1, "RPBE": -27.9, "spread_in_decades": 2.3}, "at_400_C": {"rev-vdW-DF2": -9.1, "r²SCAN+rVV10": -10.4, "RPBE": -9.7, "spread_in_decades": 1.3}}, "landing_from_above": {"height_A": 2.66, "nearest_neighbours_A": {"S": [2.25, 2.25, 2.25], "Nb": [2.71]}, "guest_hirshfeld_moment_muB": 0.0, "guest_bader_charge_e": 0.53, "largest_move_of_a_sheet_atom_A": 0.07, "cell_moment_muB": {"rev-vdW-DF2": 0.0, "r²SCAN+rVV10": 0.09, "RPBE": 0.05}, "work_function_of_the_upper_face_eV": 5.86}, "top_of_the_path": {"height_A": 0.36, "nearest_neighbours_A": {"S": [2.19, 2.25, 2.26], "Nb": [2.52, 2.6, 2.81]}, "guest_hirshfeld_moment_muB": 0.0, "guest_bader_charge_e": 0.28, "sheet_bonds_opened": ["Nb–S from 2.49 to 4.31 Å", "Nb–S from 2.49 to 3.86 Å"], "largest_move_of_a_sheet_atom_A": 1.33, "cell_moment_muB": {"rev-vdW-DF2": 0.0, "r²SCAN+rVV10": 2.88, "RPBE": 0.0}, "work_function_of_the_upper_face_eV": 5.94, "energy_of_bending_the_sheet_alone_eV": 3.63}, "path": {"about": "From above to below, in rev-vdW-DF2, without the finer mesh. Energies count from the landing from above, and the images' include the smearing's entropy.", "steps": [{"minimum_eV": 0.0, "height_A": 2.66, "nearest_neighbours_A": {"S": [2.25, 2.25, 2.25], "Nb": [2.71]}}, {"hop": "climbed", "top_eV": 2.99, "images_height_A": [2.66, 2.15, 1.13, 0.36, -0.64, -1.35, -2.37, -2.7, -2.2], "images_eV": [0.0, 0.85, 1.49, 2.98, 2.8, 1.26, 0.62, 0.22, 0.15], "images_cell_moment_muB": [0, 0, 0, 0, 0, 0, 0, 0, 0]}, {"minimum_eV": 0.16, "height_A": -2.2, "nearest_neighbours_A": {"S": [2.17, 2.17, 2.17], "Nb": [2.95, 2.95, 2.96]}}, {"hop": "climbed", "top_eV": 0.41, "images_height_A": [-2.2, -2.53, -2.72, -2.73, -2.66], "images_eV": [0.15, 0.26, 0.41, 0.23, 0.0], "images_cell_moment_muB": [0, 0, 0, 0, 0]}, {"minimum_eV": 0.0, "height_A": -2.66, "nearest_neighbours_A": {"S": [2.25, 2.25, 2.25], "Nb": [2.71]}}], "higher_paths_tops_eV": [3.34]}, "structures": {"about": "Cartesian positions in Å, from rev-vdW-DF2, of the guest and of 24 of the sheet's atoms about its way.", "cell": [[13.329, 0.0, 0.0], [-6.664, 11.543, 0.0], [0.0, 0.0, 17.0]], "empty": ["Nb 0.02 1.92 0.00", "S 1.66 0.96 1.58", "S 1.66 0.96 -1.58", "Nb -1.67 4.81 0.00", "S -0.01 3.85 1.56", "S -0.01 3.85 -1.56", "Nb 1.66 -0.95 0.00", "S 3.32 -1.92 1.56", "S 3.32 -1.92 -1.56", "Nb 3.31 1.93 0.00", "Nb 1.68 4.79 0.00", "S -5.00 0.96 1.58", "S -5.00 0.96 -1.58", "S -3.34 -1.92 1.56", "S -3.34 -1.92 -1.56", "Nb -3.35 1.93 0.00", "S -1.67 0.96 1.55", "S -1.67 0.96 -1.55", "S -3.33 3.85 1.58", "S -3.33 3.85 -1.58", "Nb -0.02 -3.84 0.00", "Nb -1.66 -0.98 0.00", "S 0.00 -1.92 1.57", "S 0.00 -1.92 -1.57"], "landing_from_above": ["Cu 0.00 1.93 2.64", "Nb 0.01 1.92 -0.07", "S 1.71 0.94 1.57", "S 1.69 0.95 -1.54", "Nb -1.73 4.80 0.00", "S 0.00 3.90 1.56", "S 0.00 3.88 -1.54", "Nb 1.63 -1.01 0.00", "S 3.33 -1.92 1.55", "S 3.33 -1.92 -1.56", "Nb 3.35 1.98 0.00", "Nb 1.73 4.80 0.00", "S -5.00 0.96 1.56", "S -5.00 0.96 -1.56", "S -3.34 -1.92 1.55", "S -3.34 -1.92 -1.56", "Nb -3.36 1.98 0.00", "S -1.71 0.94 1.56", "S -1.70 0.95 -1.54", "S -3.34 3.85 1.61", "S -3.34 3.85 -1.60", "Nb 0.00 -3.82 0.01", "Nb -1.62 -1.01 0.00", "S 0.00 -1.93 1.60", "S 0.00 -1.93 -1.60"], "top_of_the_path": ["Cu -0.50 0.59 0.34", "Nb 0.50 2.35 -1.16", "S 1.52 1.10 1.17", "S 1.99 0.74 -1.97", "Nb -1.70 4.87 -0.28", "S 0.00 3.67 0.96", "S 0.01 4.38 -2.15", "Nb 1.77 -1.02 0.01", "S 3.38 -1.91 1.58", "S 3.33 -1.97 -1.58", "Nb 3.41 1.99 -0.25", "Nb 1.75 4.88 -0.25", "S -5.11 1.02 1.68", "S -4.94 0.88 -1.46", "S -3.78 -2.25 2.08", "S -3.19 -1.80 -1.00", "Nb -3.42 1.95 0.09", "S -2.08 0.68 1.86", "S -1.57 1.30 -1.52", "S -3.22 3.88 1.50", "S -3.43 3.82 -1.63", "Nb 0.01 -3.92 0.21", "Nb -1.79 -1.53 1.10", "S 0.31 -2.09 1.98", "S -0.28 -1.75 -1.05"]}, "run_times": ["relaxation with rev-vdW-DF2 in our DFT code (3 atoms): 11 s on 8 vCPUs (AMD EPYC).", "starting structures, relaxed by the learned potential PET-MAD-S 1.6 (48 atoms): 43 s on 4 vCPUs (AMD EPYC).", "rev-vdW-DF2 relaxations in our DFT code, with searches for lower electronic states, 6 runs (48 to 49 atoms): 61 to 136 s each on 16 vCPUs (AMD EPYC).", "a search for resting places and paths, by the learned potential PET-MAD-S 1.6 (49 atoms): 489 s on 8 vCPUs (AMD EPYC).", "rev-vdW-DF2 climbing elastic band in our DFT code, with a search for lower electronic states at its top, 3 runs (49 atoms): 231 to 360 s each on 16 vCPUs (AMD EPYC).", "single points in our DFT code, with searches for lower electronic states, by rev-vdW-DF2, r²SCAN+rVV10, RPBE, 4 runs (1 to 49 atoms): 32 to 1,041 s each on 16 vCPUs (AMD EPYC).", "single points in our DFT code, with searches for lower electronic states, by rev-vdW-DF2 (48 atoms): 63 s on 16 vCPUs (AMD EPYC).", "rev-vdW-DF2 relaxation of the solid metal in our DFT code (1 atoms): 7 s on 8 vCPUs (AMD EPYC)."]}